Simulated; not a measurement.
{"formula": "Cd4BeS5", "space_group": "I-4", "property": "dielectric response", "method": {"name": "r²SCAN perturbation theory, at 0 K", "program": "dft", "known_error": "In our tests against measurements, in r²SCAN, electronic permittivities of main-group and closed-shell compounds were typically 4% too high (65 crystals), and static ones under 20 were 4% off (85, mostly measured at room temperature)."}, "notes": ["The indices and the reflectance, at normal incidence, hold well below the gap and above the vibrations, and the polarisability is by Clausius and Mossotti's relation. A single permittivity is a mean over directions, and the single index and the reflectance follow from the mean electronic permittivity. The principal indices are listed lowest first, and the birefringence is their spread.", "Tensors have x along a and y in the plane of a and b, and a Born tensor is that of the atom at its site's listed position, with a row for each direction of the field. An element's sites are numbered in the structure's order.", "The listed frequencies are harmonic, at Γ and transverse, with each degenerate set given once. Stability away from Γ wasn't calculated.", "The static permittivity is for a cell that keeps its shape, so it leaves out any part from a piezoelectric strain.", "The remaining notes are on the crystal's structure and ground state.", "The gap in r²SCAN is typically 20 to 30% too narrow, by our tests."], "caution": "Some of these results are doubtful; see the notes after them.", "values": {"static_permittivity": 9.12, "electronic_permittivity": 5.45, "ionic_permittivity": 3.67, "refractive_index": 2.33, "principal_refractive_indices": [2.332, 2.332, 2.341], "birefringence": 0.009, "reflectance_below_the_gap": 0.16, "electronic_polarisability_Å3_per_formula_unit": 32.3, "static_permittivity_tensor": [[9.12, 0, 0], [0, 9.12, 0], [0, 0, 9.11]], "electronic_permittivity_tensor": [[5.44, 0, 0], [0, 5.44, 0], [0, 0, 5.48]], "born_charges_e": [{"site": "Cd", "mean": 2.17, "tensor": [[2.11, 0.09, -0.08], [0.07, 2.22, -0.04], [0.12, 0, 2.19]]}, {"site": "Be", "mean": 1.86, "tensor": [[1.86, -0.05, 0], [0.05, 1.86, 0], [0, 0, 1.84]]}, {"site": "S1", "mean": -2.12, "tensor": [[-2.16, 0.06, 0], [-0.06, -2.16, 0], [0, 0, -2.05]]}, {"site": "S2", "mean": -2.11, "tensor": [[-2.0, 0.16, 0.1], [0.19, -2.18, -0.17], [0.07, -0.23, -2.14]]}], "infrared_active_frequencies_cm-1": [65, 69, 94, 102, 202, 208, 263, 264, 273, 286, 290, 302, 473, 479], "permittivity_that_each_adds": [0.0, 0.01, 0.12, 0.06, 1.57, 0.8, 0.02, 0.08, 0.35, 0.0, 0.07, 0.01, 0.2, 0.39], "other_optical_frequencies_cm-1": [63, 74, 134, 254, 302, 318], "highest_polar_longitudinal_frequency_cm-1": 507}, "structure": {"cell": {"a": 8.922, "c": 5.691}, "sites": [["Cd", "8g", 0.1045, 0.2902, 0.4999], ["Be", "2a", 0, 0, 0], ["S", "2c", 0, 0.5, 0.25], ["S", "8g", 0.0837, 0.8217, 0.786]], "relaxed_in": "r²SCAN", "starting_structure": "a calculated one, made by putting other elements into a structure from the Materials Project or the Crystallography Open Database and relaxing it with the learned potential PET-OMat"}, "ground_state": {"method": "r²SCAN", "program": "dft", "energy_above_hull_meV_per_atom": 25, "magnetic_order": "none"}, "notes_on_the_results": {"notes": ["The k-mesh may be coarse for the vibrations. It wasn't refined further, since a small error in their forces would change the static permittivity by under 4%.", "Of the 3.67 that the ions add to the mean permittivity, 1.57 comes from the vibration at 202 cm⁻¹ (kinetic energy 65% S and 29% Cd), 0.80 from that at 208 cm⁻¹ (65% S and 29% Cd) and 0.39 from that at 479 cm⁻¹ (88% Be and 12% S). The lowest vibration that adds 0.1 or more is at 94 cm⁻¹ (88% Cd and 10% S), and adds 0.12. The polar vibrations' mean frequency, weighted by what each adds and taken over inverse squares, is 206 cm⁻¹.", "The lowest optical vibration's kinetic energy is 89% Cd and 11% S, and the highest one's 88% Be and 12% S."]}, "run_times": {"this_property": ["r²SCAN DFPT Γ-point phonons, permittivity and Born charges with their ground state (10 atoms, 81 k-points, further k-points of its own for the field's response): 49 s on 16 vCPUs (AMD EPYC)."]}}